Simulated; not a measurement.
{"series": "A molecule breaks one of a surface atom's bonds (the proton's relay: none; the surface: α-quartz SiO₂(0001) with 9.7 geminal silanols per nm²; the site: 1; the bond: to *O (a back bond); the atom's end groups: (OH)₃; the atom's bonds to the solid: 1; the earlier steps: 1 × H₂O)", "what_changes": "the etchant", "about": "These values are gathered from the members' own records, and the series may have further members that aren't given here. A pair of members is compared in the methods that have both. The methods disagree on it if two put it in opposite orders, each by more than any stated margin, and it's otherwise too close to tell if one is within that margin. Signs are counted likewise. A percentage is null where the mean size is within the margin. Agreement between methods doesn't show that they're right.", "quantities": [{"quantity": "the barrier from the lowest earlier minimum on the surface to the saddle, in eV", "methods_and_checks": ["Plane-wave PAW DFT on slabs in VASP 6.6.1, with no zero-point terms. A learned potential proposed the structures, r²SCAN+rVV10 converged them, and any other method is a single point on those. Where 17 saddles from the same search were set against experiments, mostly for small molecules on silicon and metals, r²SCAN+rVV10's energy from the gas was off by 0.38 eV on average (70% of their mean size), and too low in 16. Against seven measured activation energies of eliminations from silanes, halodisilanes and germanes in the gas, r²SCAN+rVV10 with zero-point terms was off by 0.18 eV on average (8%), and missed our mark on the changes between like reactions (0.28 eV off, or about 100% of their mean size). On those molecules ωB97M-V (7%) and CCSD(T) (5%) met our marks. The highest step of one atom's removal didn't predict the measured activation energies of eight whole etches of Si and SiO₂, and missed our mark. Three of those, all by halogens or their atoms, had a stage for which no path to a stable product was found, and the other five were off by 0.8 eV on average (about 80%). These checks, and any counts of repeated searches, are from calculations in our DFT code, another code. The quickest 26 of 28 steps that were searched afresh in both codes had the same sort of outcome, though in one a search found only a part of the path. Their r²SCAN+rVV10 barriers and other energies differed by a mean 0.018 eV (under 2%), and by at most 0.05 eV but for two reaction energies (0.13 and 0.28 eV), whose searches probably found different products. The other 2 weren't compared. RPBE has no dispersion term, so can put a state that dispersion binds, as it does a large adsorbed molecule, far too high. The methods' agreement is therefore also counted without it. A value “on a cluster” is a hybrid's on the slab, corrected to the named method on a cluster that is cut from it, and so isn't independent of that hybrid's."], "members": [{"member": "HF", "note": "Its own record lists a doubt. It counts from an adsorbed form off the path, and 0.76 eV of it in r²SCAN+rVV10 is only the rise from there to the path's start.", "r²SCAN+rVV10": 1.45, "HSE06-D3(BJ)": 1.65, "rev-vdW-DF2": 1.49, "RPBE": 1.82}, {"member": "H₂O", "note": "Its own record lists a doubt.", "r²SCAN+rVV10": 1.43, "CCSD(T) on a cluster": 1.58, "HSE06-D3(BJ)": 1.52, "rev-vdW-DF2": 1.35, "RPBE": 1.6, "ωB97M-V on a cluster": 1.48}, {"member": "H₃PO₄", "note": "Its own record lists a doubt.", "r²SCAN+rVV10": 1.4, "CCSD(T) on a cluster": 1.62, "HSE06-D3(BJ)": 1.58, "rev-vdW-DF2": 1.5, "RPBE": 2.53, "ωB97M-V on a cluster": 1.56}], "agreement": {"margin": 0.03, "all methods but RPBE and CCSD(T) on a cluster and ωB97M-V on a cluster": {"on_each_member's_sign": {"agree": 3, "disagree": 0}, "on_each_pair's_order": {"agree": 0, "disagree": 0, "too_close_to_tell": 3}}, "all methods": {"on_each_member's_sign": {"agree": 3, "disagree": 0}, "on_each_pair's_order": {"agree": 0, "disagree": 1, "too_close_to_tell": 2}}, "HSE06-D3(BJ) against r²SCAN+rVV10": {"on_each_member's_sign": {"agree": 3, "disagree": 0}, "on_each_pair's_order": {"agree": 1, "disagree": 0, "too_close_to_tell": 2}, "mean_difference": 0.157, "mean_absolute_difference_as_percent_of_the_mean_size": 11.0, "mean_absolute_difference_in_changes_between_members_as_percent_of_their_mean_size": 220.0}, "rev-vdW-DF2 against r²SCAN+rVV10": {"on_each_member's_sign": {"agree": 3, "disagree": 0}, "on_each_pair's_order": {"agree": 0, "disagree": 0, "too_close_to_tell": 3}, "mean_difference": 0.02, "mean_absolute_difference_as_percent_of_the_mean_size": 5.1, "mean_absolute_difference_in_changes_between_members_as_percent_of_their_mean_size": 360.0}, "RPBE against r²SCAN+rVV10": {"on_each_member's_sign": {"agree": 3, "disagree": 0}, "on_each_pair's_order": {"agree": 0, "disagree": 1, "too_close_to_tell": 2}, "mean_difference": 0.557, "mean_absolute_difference_as_percent_of_the_mean_size": 39.0, "mean_absolute_difference_in_changes_between_members_as_percent_of_their_mean_size": 1920.0}, "CCSD(T) on a cluster against r²SCAN+rVV10": {"on_each_member's_sign": {"agree": 2, "disagree": 0}, "on_each_pair's_order": {"agree": 0, "disagree": 0, "too_close_to_tell": 1}, "mean_difference": 0.185, "mean_absolute_difference_as_percent_of_the_mean_size": 13.1, "mean_absolute_difference_in_changes_between_members_as_percent_of_their_mean_size": 233.3}, "ωB97M-V on a cluster against r²SCAN+rVV10": {"on_each_member's_sign": {"agree": 2, "disagree": 0}, "on_each_pair's_order": {"agree": 0, "disagree": 0, "too_close_to_tell": 1}, "mean_difference": 0.105, "mean_absolute_difference_as_percent_of_the_mean_size": 7.4, "mean_absolute_difference_in_changes_between_members_as_percent_of_their_mean_size": 366.7}}}, {"quantity": "the largest rise on the whole way from the reactants to the products, any desorption included, in eV", "methods_and_checks": ["Plane-wave PAW DFT on slabs in VASP 6.6.1, with no zero-point terms. A learned potential proposed the structures, r²SCAN+rVV10 converged them, and any other method is a single point on those. Where 17 saddles from the same search were set against experiments, mostly for small molecules on silicon and metals, r²SCAN+rVV10's energy from the gas was off by 0.38 eV on average (70% of their mean size), and too low in 16. Against seven measured activation energies of eliminations from silanes, halodisilanes and germanes in the gas, r²SCAN+rVV10 with zero-point terms was off by 0.18 eV on average (8%), and missed our mark on the changes between like reactions (0.28 eV off, or about 100% of their mean size). On those molecules ωB97M-V (7%) and CCSD(T) (5%) met our marks. The highest step of one atom's removal didn't predict the measured activation energies of eight whole etches of Si and SiO₂, and missed our mark. Three of those, all by halogens or their atoms, had a stage for which no path to a stable product was found, and the other five were off by 0.8 eV on average (about 80%). These checks, and any counts of repeated searches, are from calculations in our DFT code, another code. The quickest 26 of 28 steps that were searched afresh in both codes had the same sort of outcome, though in one a search found only a part of the path. Their r²SCAN+rVV10 barriers and other energies differed by a mean 0.018 eV (under 2%), and by at most 0.05 eV but for two reaction energies (0.13 and 0.28 eV), whose searches probably found different products. The other 2 weren't compared. RPBE has no dispersion term, so can put a state that dispersion binds, as it does a large adsorbed molecule, far too high. The methods' agreement is therefore also counted without it. A value “on a cluster” is a hybrid's on the slab, corrected to the named method on a cluster that is cut from it, and so isn't independent of that hybrid's."], "members": [{"member": "HF", "note": "Its own record lists a doubt. It counts from an adsorbed form off the path, and 0.76 eV of it in r²SCAN+rVV10 is only the rise from there to the path's start.", "r²SCAN+rVV10": 1.45, "HSE06-D3(BJ)": 1.65, "rev-vdW-DF2": 1.49, "RPBE": 1.82}, {"member": "H₂O", "note": "Its own record lists a doubt. In r²SCAN+rVV10 its surface after the step lies 0.26 eV above the lowest product found, so a better way to the gas may need up to that much less.", "r²SCAN+rVV10": 1.84, "CCSD(T) on a cluster": 1.76, "HSE06-D3(BJ)": 1.76, "rev-vdW-DF2": 1.68, "RPBE": 1.6, "ωB97M-V on a cluster": 1.75}, {"member": "H₃PO₄", "note": "Its own record lists a doubt.", "r²SCAN+rVV10": 1.83, "CCSD(T) on a cluster": 1.72, "HSE06-D3(BJ)": 1.76, "rev-vdW-DF2": 1.64, "RPBE": 2.53, "ωB97M-V on a cluster": 1.72}], "agreement": {"margin": 0.03, "all methods but RPBE and CCSD(T) on a cluster and ωB97M-V on a cluster": {"on_each_member's_sign": {"agree": 3, "disagree": 0}, "on_each_pair's_order": {"agree": 2, "disagree": 0, "too_close_to_tell": 1}}, "all methods": {"on_each_member's_sign": {"agree": 3, "disagree": 0}, "on_each_pair's_order": {"agree": 1, "disagree": 2}}, "HSE06-D3(BJ) against r²SCAN+rVV10": {"on_each_member's_sign": {"agree": 3, "disagree": 0}, "on_each_pair's_order": {"agree": 2, "disagree": 0, "too_close_to_tell": 1}, "mean_difference": 0.0167, "mean_absolute_difference_as_percent_of_the_mean_size": 6.8, "mean_absolute_difference_in_changes_between_members_as_percent_of_their_mean_size": 71.8}, "rev-vdW-DF2 against r²SCAN+rVV10": {"on_each_member's_sign": {"agree": 3, "disagree": 0}, "on_each_pair's_order": {"agree": 2, "disagree": 0, "too_close_to_tell": 1}, "mean_difference": -0.103, "mean_absolute_difference_as_percent_of_the_mean_size": 7.6, "mean_absolute_difference_in_changes_between_members_as_percent_of_their_mean_size": 59.0}, "RPBE against r²SCAN+rVV10": {"on_each_member's_sign": {"agree": 3, "disagree": 0}, "on_each_pair's_order": {"agree": 1, "disagree": 1, "too_close_to_tell": 1}, "mean_difference": 0.277, "mean_absolute_difference_as_percent_of_the_mean_size": 25.6, "mean_absolute_difference_in_changes_between_members_as_percent_of_their_mean_size": 241.0}, "CCSD(T) on a cluster against r²SCAN+rVV10": {"on_each_member's_sign": {"agree": 2, "disagree": 0}, "on_each_pair's_order": {"agree": 0, "disagree": 0, "too_close_to_tell": 1}, "mean_difference": -0.095, "mean_absolute_difference_as_percent_of_the_mean_size": 5.2, "mean_absolute_difference_in_changes_between_members_as_percent_of_their_mean_size": null}, "ωB97M-V on a cluster against r²SCAN+rVV10": {"on_each_member's_sign": {"agree": 2, "disagree": 0}, "on_each_pair's_order": {"agree": 0, "disagree": 0, "too_close_to_tell": 1}, "mean_difference": -0.1, "mean_absolute_difference_as_percent_of_the_mean_size": 5.4, "mean_absolute_difference_in_changes_between_members_as_percent_of_their_mean_size": null}}}, {"quantity": "the saddle's energy from the gas, in eV", "methods_and_checks": ["Plane-wave PAW DFT on slabs in VASP 6.6.1, with no zero-point terms. A learned potential proposed the structures, r²SCAN+rVV10 converged them, and any other method is a single point on those. Where 17 saddles from the same search were set against experiments, mostly for small molecules on silicon and metals, r²SCAN+rVV10's energy from the gas was off by 0.38 eV on average (70% of their mean size), and too low in 16. Against seven measured activation energies of eliminations from silanes, halodisilanes and germanes in the gas, r²SCAN+rVV10 with zero-point terms was off by 0.18 eV on average (8%), and missed our mark on the changes between like reactions (0.28 eV off, or about 100% of their mean size). On those molecules ωB97M-V (7%) and CCSD(T) (5%) met our marks. The highest step of one atom's removal didn't predict the measured activation energies of eight whole etches of Si and SiO₂, and missed our mark. Three of those, all by halogens or their atoms, had a stage for which no path to a stable product was found, and the other five were off by 0.8 eV on average (about 80%). These checks, and any counts of repeated searches, are from calculations in our DFT code, another code. The quickest 26 of 28 steps that were searched afresh in both codes had the same sort of outcome, though in one a search found only a part of the path. Their r²SCAN+rVV10 barriers and other energies differed by a mean 0.018 eV (under 2%), and by at most 0.05 eV but for two reaction energies (0.13 and 0.28 eV), whose searches probably found different products. The other 2 weren't compared. RPBE has no dispersion term, so can put a state that dispersion binds, as it does a large adsorbed molecule, far too high. The methods' agreement is therefore also counted without it. A value “on a cluster” is a hybrid's on the slab, corrected to the named method on a cluster that is cut from it, and so isn't independent of that hybrid's."], "members": [{"member": "HF", "note": "Its own record lists a doubt.", "r²SCAN+rVV10": 0.73, "CCSD(T) on a cluster": 1.08, "HSE06-D3(BJ)": 0.96, "rev-vdW-DF2": 0.8, "RPBE": 1.38, "ωB97M-V on a cluster": 0.96}, {"member": "H₂O", "note": "Its own record lists a doubt.", "r²SCAN+rVV10": 0.75, "CCSD(T) on a cluster": 0.96, "HSE06-D3(BJ)": 0.87, "rev-vdW-DF2": 0.71, "RPBE": 1.32, "ωB97M-V on a cluster": 0.84}, {"member": "H₃PO₄", "note": "Its own record lists a doubt.", "r²SCAN+rVV10": 0.18, "CCSD(T) on a cluster": 0.47, "HSE06-D3(BJ)": 0.39, "rev-vdW-DF2": 0.37, "RPBE": 2.11, "ωB97M-V on a cluster": 0.4}], "agreement": {"margin": 0.03, "all methods but CCSD(T) on a cluster and RPBE and ωB97M-V on a cluster": {"on_each_member's_sign": {"agree": 3, "disagree": 0}, "on_each_pair's_order": {"agree": 2, "disagree": 0, "too_close_to_tell": 1}}, "all methods": {"on_each_member's_sign": {"agree": 3, "disagree": 0}, "on_each_pair's_order": {"agree": 0, "disagree": 2, "too_close_to_tell": 1}}, "HSE06-D3(BJ) against r²SCAN+rVV10": {"on_each_member's_sign": {"agree": 3, "disagree": 0}, "on_each_pair's_order": {"agree": 2, "disagree": 0, "too_close_to_tell": 1}, "mean_difference": 0.187, "mean_absolute_difference_as_percent_of_the_mean_size": 33.7, "mean_absolute_difference_in_changes_between_members_as_percent_of_their_mean_size": 19.3}, "rev-vdW-DF2 against r²SCAN+rVV10": {"on_each_member's_sign": {"agree": 3, "disagree": 0}, "on_each_pair's_order": {"agree": 2, "disagree": 0, "too_close_to_tell": 1}, "mean_difference": 0.0733, "mean_absolute_difference_as_percent_of_the_mean_size": 18.1, "mean_absolute_difference_in_changes_between_members_as_percent_of_their_mean_size": 40.4}, "CCSD(T) on a cluster against r²SCAN+rVV10": {"on_each_member's_sign": {"agree": 3, "disagree": 0}, "on_each_pair's_order": {"agree": 2, "disagree": 0, "too_close_to_tell": 1}, "mean_difference": 0.283, "mean_absolute_difference_as_percent_of_the_mean_size": 51.2, "mean_absolute_difference_in_changes_between_members_as_percent_of_their_mean_size": 24.6}, "RPBE against r²SCAN+rVV10": {"on_each_member's_sign": {"agree": 3, "disagree": 0}, "on_each_pair's_order": {"agree": 0, "disagree": 2, "too_close_to_tell": 1}, "mean_difference": 1.05, "mean_absolute_difference_as_percent_of_the_mean_size": 189.8, "mean_absolute_difference_in_changes_between_members_as_percent_of_their_mean_size": 238.6}, "ωB97M-V on a cluster against r²SCAN+rVV10": {"on_each_member's_sign": {"agree": 3, "disagree": 0}, "on_each_pair's_order": {"agree": 2, "disagree": 0, "too_close_to_tell": 1}, "mean_difference": 0.18, "mean_absolute_difference_as_percent_of_the_mean_size": 32.5, "mean_absolute_difference_in_changes_between_members_as_percent_of_their_mean_size": 24.6}}}, {"quantity": "the adsorption energy, in eV", "methods_and_checks": ["Plane-wave PAW DFT on slabs in VASP 6.6.1, with no zero-point terms. A learned potential proposed the structures, r²SCAN+rVV10 converged them, and any other method is a single point on those. Where 17 saddles from the same search were set against experiments, mostly for small molecules on silicon and metals, r²SCAN+rVV10's energy from the gas was off by 0.38 eV on average (70% of their mean size), and too low in 16. Against seven measured activation energies of eliminations from silanes, halodisilanes and germanes in the gas, r²SCAN+rVV10 with zero-point terms was off by 0.18 eV on average (8%), and missed our mark on the changes between like reactions (0.28 eV off, or about 100% of their mean size). On those molecules ωB97M-V (7%) and CCSD(T) (5%) met our marks. The highest step of one atom's removal didn't predict the measured activation energies of eight whole etches of Si and SiO₂, and missed our mark. Three of those, all by halogens or their atoms, had a stage for which no path to a stable product was found, and the other five were off by 0.8 eV on average (about 80%). These checks, and any counts of repeated searches, are from calculations in our DFT code, another code. The quickest 26 of 28 steps that were searched afresh in both codes had the same sort of outcome, though in one a search found only a part of the path. Their r²SCAN+rVV10 barriers and other energies differed by a mean 0.018 eV (under 2%), and by at most 0.05 eV but for two reaction energies (0.13 and 0.28 eV), whose searches probably found different products. The other 2 weren't compared. RPBE has no dispersion term, so can put a state that dispersion binds, as it does a large adsorbed molecule, far too high. The methods' agreement is therefore also counted without it. A value “on a cluster” is a hybrid's on the slab, corrected to the named method on a cluster that is cut from it, and so isn't independent of that hybrid's."], "members": [{"member": "HF", "note": "Its own record lists a doubt.", "r²SCAN+rVV10": -0.72, "HSE06-D3(BJ)": -0.69, "rev-vdW-DF2": -0.7, "RPBE": -0.44}, {"member": "H₂O", "note": "Its own record lists a doubt.", "r²SCAN+rVV10": -0.68, "CCSD(T) on a cluster": -0.62, "HSE06-D3(BJ)": -0.65, "rev-vdW-DF2": -0.65, "RPBE": -0.29, "ωB97M-V on a cluster": -0.64}, {"member": "H₃PO₄", "note": "Its own record lists a doubt.", "r²SCAN+rVV10": -1.22, "CCSD(T) on a cluster": -1.15, "HSE06-D3(BJ)": -1.18, "rev-vdW-DF2": -1.13, "RPBE": -0.42, "ωB97M-V on a cluster": -1.15}], "agreement": {"margin": 0.03, "all methods but RPBE and CCSD(T) on a cluster and ωB97M-V on a cluster": {"on_each_member's_sign": {"agree": 3, "disagree": 0}, "on_each_pair's_order": {"agree": 3, "disagree": 0}}, "all methods": {"on_each_member's_sign": {"agree": 3, "disagree": 0}, "on_each_pair's_order": {"agree": 2, "disagree": 0, "too_close_to_tell": 1}}, "HSE06-D3(BJ) against r²SCAN+rVV10": {"on_each_member's_sign": {"agree": 3, "disagree": 0}, "on_each_pair's_order": {"agree": 3, "disagree": 0}, "mean_difference": 0.0333, "mean_absolute_difference_as_percent_of_the_mean_size": 3.8, "mean_absolute_difference_in_changes_between_members_as_percent_of_their_mean_size": 1.9}, "rev-vdW-DF2 against r²SCAN+rVV10": {"on_each_member's_sign": {"agree": 3, "disagree": 0}, "on_each_pair's_order": {"agree": 3, "disagree": 0}, "mean_difference": 0.0467, "mean_absolute_difference_as_percent_of_the_mean_size": 5.3, "mean_absolute_difference_in_changes_between_members_as_percent_of_their_mean_size": 13.0}, "RPBE against r²SCAN+rVV10": {"on_each_member's_sign": {"agree": 3, "disagree": 0}, "on_each_pair's_order": {"agree": 2, "disagree": 0, "too_close_to_tell": 1}, "mean_difference": 0.49, "mean_absolute_difference_as_percent_of_the_mean_size": 56.1, "mean_absolute_difference_in_changes_between_members_as_percent_of_their_mean_size": 96.3}, "CCSD(T) on a cluster against r²SCAN+rVV10": {"on_each_member's_sign": {"agree": 2, "disagree": 0}, "on_each_pair's_order": {"agree": 1, "disagree": 0}, "mean_difference": 0.065, "mean_absolute_difference_as_percent_of_the_mean_size": 6.8, "mean_absolute_difference_in_changes_between_members_as_percent_of_their_mean_size": 1.9}, "ωB97M-V on a cluster against r²SCAN+rVV10": {"on_each_member's_sign": {"agree": 2, "disagree": 0}, "on_each_pair's_order": {"agree": 1, "disagree": 0}, "mean_difference": 0.055, "mean_absolute_difference_as_percent_of_the_mean_size": 5.8, "mean_absolute_difference_in_changes_between_members_as_percent_of_their_mean_size": 5.6}}}, {"quantity": "the reaction energy, in eV", "methods_and_checks": ["Plane-wave PAW DFT on slabs in VASP 6.6.1, with no zero-point terms. A learned potential proposed the structures, r²SCAN+rVV10 converged them, and any other method is a single point on those. Where 17 saddles from the same search were set against experiments, mostly for small molecules on silicon and metals, r²SCAN+rVV10's energy from the gas was off by 0.38 eV on average (70% of their mean size), and too low in 16. Against seven measured activation energies of eliminations from silanes, halodisilanes and germanes in the gas, r²SCAN+rVV10 with zero-point terms was off by 0.18 eV on average (8%), and missed our mark on the changes between like reactions (0.28 eV off, or about 100% of their mean size). On those molecules ωB97M-V (7%) and CCSD(T) (5%) met our marks. The highest step of one atom's removal didn't predict the measured activation energies of eight whole etches of Si and SiO₂, and missed our mark. Three of those, all by halogens or their atoms, had a stage for which no path to a stable product was found, and the other five were off by 0.8 eV on average (about 80%). These checks, and any counts of repeated searches, are from calculations in our DFT code, another code. The quickest 26 of 28 steps that were searched afresh in both codes had the same sort of outcome, though in one a search found only a part of the path. Their r²SCAN+rVV10 barriers and other energies differed by a mean 0.018 eV (under 2%), and by at most 0.05 eV but for two reaction energies (0.13 and 0.28 eV), whose searches probably found different products. The other 2 weren't compared. RPBE has no dispersion term, so can put a state that dispersion binds, as it does a large adsorbed molecule, far too high. The methods' agreement is therefore also counted without it. A value “on a cluster” is a hybrid's on the slab, corrected to the named method on a cluster that is cut from it, and so isn't independent of that hybrid's."], "members": [{"member": "HF", "note": "Its own record lists a doubt.", "r²SCAN+rVV10": 0.46, "CCSD(T) on a cluster": 0.42, "HSE06-D3(BJ)": 0.43, "rev-vdW-DF2": 0.37, "RPBE": -0.58, "ωB97M-V on a cluster": 0.41}, {"member": "H₂O", "note": "Its own record lists a doubt. It's to the lowest product found. The path's own is +1.16 eV in r²SCAN+rVV10.", "r²SCAN+rVV10": 0.9, "HSE06-D3(BJ)": 0.84, "rev-vdW-DF2": 0.77, "RPBE": -0.14}, {"member": "H₃PO₄", "note": "Its own record lists a doubt.", "r²SCAN+rVV10": 0.61, "CCSD(T) on a cluster": 0.57, "HSE06-D3(BJ)": 0.57, "rev-vdW-DF2": 0.5, "RPBE": -0.23, "ωB97M-V on a cluster": 0.56}], "agreement": {"margin": 0.03, "all methods but CCSD(T) on a cluster and RPBE and ωB97M-V on a cluster": {"on_each_member's_sign": {"agree": 3, "disagree": 0}, "on_each_pair's_order": {"agree": 3, "disagree": 0}}, "all methods": {"on_each_member's_sign": {"agree": 0, "disagree": 3}, "on_each_pair's_order": {"agree": 3, "disagree": 0}}, "HSE06-D3(BJ) against r²SCAN+rVV10": {"on_each_member's_sign": {"agree": 3, "disagree": 0}, "on_each_pair's_order": {"agree": 3, "disagree": 0}, "mean_difference": -0.0433, "mean_absolute_difference_as_percent_of_the_mean_size": 6.6, "mean_absolute_difference_in_changes_between_members_as_percent_of_their_mean_size": 6.8}, "rev-vdW-DF2 against r²SCAN+rVV10": {"on_each_member's_sign": {"agree": 3, "disagree": 0}, "on_each_pair's_order": {"agree": 3, "disagree": 0}, "mean_difference": -0.11, "mean_absolute_difference_as_percent_of_the_mean_size": 16.8, "mean_absolute_difference_in_changes_between_members_as_percent_of_their_mean_size": 9.1}, "RPBE against r²SCAN+rVV10": {"on_each_member's_sign": {"agree": 0, "disagree": 3}, "on_each_pair's_order": {"agree": 3, "disagree": 0}, "mean_difference": -0.973, "mean_absolute_difference_as_percent_of_the_mean_size": 148.2, "mean_absolute_difference_in_changes_between_members_as_percent_of_their_mean_size": 45.5}, "CCSD(T) on a cluster against r²SCAN+rVV10": {"on_each_member's_sign": {"agree": 2, "disagree": 0}, "on_each_pair's_order": {"agree": 1, "disagree": 0}, "mean_difference": -0.04, "mean_absolute_difference_as_percent_of_the_mean_size": 7.5, "mean_absolute_difference_in_changes_between_members_as_percent_of_their_mean_size": 0.0}, "ωB97M-V on a cluster against r²SCAN+rVV10": {"on_each_member's_sign": {"agree": 2, "disagree": 0}, "on_each_pair's_order": {"agree": 1, "disagree": 0}, "mean_difference": -0.05, "mean_absolute_difference_as_percent_of_the_mean_size": 9.3, "mean_absolute_difference_in_changes_between_members_as_percent_of_their_mean_size": 0.0}}}]}